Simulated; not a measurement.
{"formula": "CdInICl2", "space_group": "P2_1/m", "property": "relaxed structure and formation energy", "method": {"name": "r²SCAN+rVV10", "program": "dft"}, "notes": ["The values with spin–orbit coupling rest on a further run, with no atom moved. All the others leave it out.", "The hull is built from a list of measured and predicted phases of these elements, in the same method. Most of those were relaxed by a learned potential and then loosely by DFT, which in a few left the potential's cell as it was.", "A label such as Cl1 counts that element's sites, in the structure's order.", "The formation energy is relative to hcp Cd, fcc In, solid I₂ and Cl₂ molecules.", "Our list of phases has no other structure of this formula, so none was compared.", "The gap of a halide in r²SCAN+rVV10 is typically 25 to 35% too narrow, by our tests."], "caution": "Some of these results are doubtful; see the notes after them.", "structure": {"cell": {"a": 8.43, "b": 4.966, "c": 7.198, "beta": 85.24}, "sites": [["Cd", "2e", 0.0906, 0.25, 0.2038], ["In", "2e", 0.3025, 0.25, 0.7207], ["I", "2e", 0.4141, 0.25, 0.2707], ["Cl", "2e", 0.8612, 0.25, 0.4391], ["Cl", "2e", 0.8847, 0.25, 0.933]], "relaxed_in": "r²SCAN+rVV10", "before_relaxation": {"source": "a calculated one from the Alexandria database", "space_group": "P2_1/m", "cell": {"a": 7.913, "b": 5.686, "c": 8.705, "beta": 96.43}, "sites": [["Cd", "2e", 0.0986, 0.25, 0.1546], ["In", "2e", 0.2586, 0.25, 0.6187], ["I", "2e", 0.4389, 0.25, 0.2578], ["Cl", "2e", 0.9202, 0.25, 0.3758], ["Cl", "2e", 0.9631, 0.25, 0.8776]]}}, "values": {"formation_energy_eV_per_atom": -0.998, "energy_above_hull_meV_per_atom": 68, "cohesive_energy_eV_per_atom": 2.61, "band_gap_eV": 2.38, "gap_is_direct": false, "least_direct_gap_eV": 2.65, "density_g_per_cm3": 4.7, "volume_Å3_per_atom": 30.03, "magnetic_order": "none", "formation_energy_with_spin_orbit_eV_per_atom": -0.99, "band_gap_with_spin_orbit_eV": 2.34, "least_direct_gap_with_spin_orbit_eV": 2.59, "dimensions_of_bonding": 3, "is_polar": false, "nearest_neighbours_Å": {"Cd–Cl": 2.46, "Cd–I": 2.81, "In–Cl": 3.11}, "neighbours": {"Cd": "4 Cl (1 at 2.46, 2 at 2.67 and 1 at 2.72 Å) and 1 I at 2.81 Å [CdCl₄I square pyramid]", "In": "5 Cl (2 at 3.11, 1 at 3.72 and 2 at 3.77 Å) and 3 I (1 at 3.30 and 2 at 3.45 Å) [1 more Cl at 4.38 Å]", "I": "1 Cd at 2.81 Å and 3 In (1 at 3.30 and 2 at 3.45 Å)", "Cl1": "1 Cd at 2.46 Å and 2 In at 3.11 Å", "Cl2": "3 Cd (2 at 2.67 and 1 at 2.72 Å) and 3 In (1 at 3.72 and 2 at 3.77 Å)"}, "shortest_distances_of_other_pairs_Å": {"Cd–In": 3.78}, "lowest_mixture_of_other_formulas": [{"formula": "CdCl2", "space_group": "R-3m", "share_of_atoms": 0.6, "formation_energy_eV_per_atom": -1.429, "structure_is_from": "the Materials Project"}, {"formula": "InI", "space_group": "Cmcm", "share_of_atoms": 0.4, "formation_energy_eV_per_atom": -0.522, "structure_is_from": "the Materials Project"}], "energy_above_that_mixture_meV_per_atom": 68}, "notes_on_the_results": {"notes": ["DFT reaches this structure both by itself and after a learned potential has taken the relaxation's first steps. No distortion of lower symmetry was looked for, except any that an order of spins or orbitals brings, so the crystal may be unstable against one.", "The crystal's relaxation moved far from the starting structure.", "Through its 1 I and 4 Cl, Cd shares faces with 3 In, edges with 2 Cd, and corners with 2 Cd (Cd–Cl–Cd 137°) and 5 In. Through its 3 I and 5 Cl, In shares faces with 3 Cd and 2 In, edges with 4 In, and corners with 5 Cd.", "The crystal's strongest bonds, judged by their lengths, formed layers before its relaxation, and now form a three-dimensional network. A bond that joins them, In–I, has shortened from 3.79 to 3.45 Å.", "No moments survive from a start with parallel spins.", "The band gap is indirect, from a point near k = (0, 0.33, 0.5) to a point near k = (0.4, 0, −0.27). The least direct gap lies at a point near k = (0.5, 0, 0.39). Here k is in the reciprocal axes of the conventional cell."], "on_the_method": {"known_error": "On compounds with a large volume per atom in our tests, it missed measured formation enthalpies by 0.06 eV per atom and volumes by 1.7% on average. Its competing phases and elements may have used any of our builds. Put on one zero, their energies agreed within 0.13 meV per atom in nine of ten, but about one magnetic run in fifty ended in another state."}}, "run_times": {"relaxation_and_ground_state": ["The learned potential PET-MAD, first guess at the structure, which DFT may not use (10 atoms): 11 s on 4 vCPUs (AMD EPYC).", "r²SCAN+rVV10 single point, 3 runs (10 atoms, 24 k-points): from 11 s to 22 s (spin-polarised) on 4 vCPUs (Intel Xeon), summing to 54 s.", "r²SCAN+rVV10 relaxation, 3 runs (10 atoms): from 16 s (144 k-points, 2 steps) to 24 s (24 k-points, 14 steps) on 16 vCPUs (Intel Xeon), summing to 57 s.", "r²SCAN+rVV10 relaxation, 2 runs (10 atoms): 11 s (24 k-points, 5 steps) and 22 s (18 k-points, 12 steps) on 4 vCPUs (AMD EPYC).", "r²SCAN+rVV10 single point with band energies (10 atoms, 32 k-points, bands at 94 k-points): 12 s on 16 vCPUs (Intel Xeon).", "r²SCAN+rVV10 single point with band energies, 2 runs (10 atoms, 32 k-points): 11 s (bands at 37 k-points) and 18 s (bands at 10 k-points) on 4 vCPUs.", "r²SCAN+rVV10+SOC single point with band energies (10 atoms, 24 k-points, bands at 14 k-points): 14 s on 16 vCPUs (Intel Xeon).", "Together these used 31 vCPU-minutes."]}}